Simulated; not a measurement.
{"formula": "CuAl3As2Se2", "space_group": "P-4m2", "property": "point defect", "of": {"defect": "Mg on Al's site", "site": ["Al", "2f", 0.5, 0.5, 0.2469]}, "method": {"name": "r²SCAN supercell at one k-point, searched from several starting structures in PBEsol, corrected for its size, and set against HSE06's band edges", "program": "VASP 6.6.1, with our DFT code for the band edges and the permittivity, and pydefect 0.10.1 for the correction", "known_error": "Twenty-four acceptors' levels were 0.26 eV from measured ones on average, and mostly too deep; formation energies were 0.5 eV off for Schottky and Frenkel pairs, nearly all in halides, and a like calculation of neutral oxygen vacancies was 0.8 eV off."}, "notes": ["Charges from +1 to −1 were calculated, in a supercell of 64 atoms whose images lie 11.2 Å apart. There, at one mean-value k-point, away from Γ, VASP relaxed nine defect structures with PBEsol, and then, with r²SCAN, the best at each charge that the defect held. A relaxation stops, often at its first step in the second functional, once it is predicted to gain under 4 meV more in the first or 8 meV in the second, and that gain is counted. One that runs out of steps may have up to 50 meV left. The size correction (after Kumagai and Oba) uses a static permittivity of 9.4 to 9.7 by axis. Of two sites it is on the one that is lowest at a charge of −1, by 0.34 eV in PBEsol. Its other charges were started only there, and on another site its levels may differ.", "Only the nearest neighbours are listed, so longer bonds may be left out.", "The remaining notes are on the crystal's structure and ground state.", "r²SCAN puts Cu's and Ag's filled d levels too high, so such a compound's gap is typically 0.6 to 1.1 eV too narrow, and can close."], "structure": {"cell": {"a": 3.972, "c": 11.271}, "sites": [["Cu", "1a", 0, 0, 0], ["Al", "1d", 0, 0, 0.5], ["Al", "2f", 0.5, 0.5, 0.2469], ["As", "2g", 0, 0.5, 0.3728], ["Se", "2g", 0, 0.5, 0.8779]], "relaxed_in": "r²SCAN", "starting_structure": "a calculated one, made by putting other elements into a structure from the Materials Project or the Crystallography Open Database and relaxing it with the learned potential PET-OMat"}, "values": {"host_band_gap_eV": 2.03, "stable_charges": [0, -1], "transition_levels": [{"charges": "0/-1", "above_valence_band_eV": 0.14, "below_conduction_band_eV": 1.89, "kind": "shallow acceptor"}], "formation_energy_with_fermi_level_at_valence_band_top_eV": {"0": 1.45, "-1": 1.59}, "formation_energy_with_fermi_level_in_mid_gap_eV": 0.57, "growth_for_these_energies": {"favours_the_defect": "most", "chemical_potentials_from_elements_at_0_K_eV": {"Mg": -2.15, "Al": -1.24}, "in_equilibrium_with": ["the phases into which the crystal would decompose, in its place", "elemental Cu", "solid AlAs from the Materials Project", "solid CuAlSe₂ from the Materials Project", "solid CuAs₁₀ (structure by analogy)", "solid MgAl₂Se₄ (structure by analogy)"]}}, "ground_state": {"method": "r²SCAN", "program": "our DFT code", "energy_above_hull_meV_per_atom": 10, "magnetic_order": "none"}, "notes_on_the_results": {"notes": ["Aligned by the mean electrostatic potential, HSE06's valence-band top lies 0.62 eV below r²SCAN's, and its conduction-band bottom 0.02 eV above r²SCAN's, whose gap is 1.39 eV with the supercell's settings. Unless it is said below, a deep level stays put while those edges move, so its depth changes by that edge's shift.", "The level (0/−1) is shallow: no deeper state of its hole was found by a search that began in PBEsol, and a hydrogen-like model with a calculated band mass of 0.93 free-electron masses binds it by roughly 0.14 eV.", "At a charge of −1, it has 2 Se at 2.52 Å and 2 As at 2.56 Å, where Al had 2 Se at 2.43 Å and 2 As at 2.44 Å.", "These energies put the crystal 10 meV per atom above its competing phases of other formulas, which is within the functional's error, so it is taken as level with them, which narrows the chemical potentials' range or fixes them.", "With the Fermi level less than 0.44 eV below the conduction-band bottom its energy is below zero, so it would form until it had pushed the Fermi level back."]}, "run_times": {"this_property": ["Our DFT code, r²SCAN single point (8 atoms, 50 k-points): 8 s on 4 vCPUs (AMD EPYC).", "Our DFT code, HSE06 single point with band energies (8 atoms, 147 k-points, bands at 3 k-points): 88 s on 16 vCPUs (AMD EPYC).", "Our DFT code, r²SCAN single point with band energies (8 atoms, 150 k-points, bands at 4 k-points): 13 s on 4 vCPUs (AMD EPYC).", "Our DFT code, r²SCAN DFPT Γ-point phonons, permittivity and Born charges with their ground state (8 atoms, 128 k-points, further k-points of its own for the field's response): 41 s on 16 vCPUs (AMD EPYC).", "pydefect, finite-size charge corrections, 8 runs: 2 to 3 s each on 4 vCPUs, summing to 20 s.", "Its runs, timed or not, include those on the perfect crystal, and any on an element, but not those behind its hull of competing phases."]}}